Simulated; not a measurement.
{"formula": "PtAg2Au", "space_group": "C2/m", "property": "Mössbauer parameters", "of": {"nucleus": "197Au"}, "method": {"name": "r²SCAN", "program": "dft", "known_error": "Those of linear gold(I) were 11 to 38% too small, and those of square-planar gold(III) up to 1.9 mm/s off, most of all where the measured one is near zero."}, "notes": ["Spin–orbit coupling is left out, which can move the gradients at and beside Pt and Au. In our tests it moved some heavy elements' by next to nothing, and Bi's in Bi₂Se₃ by over half."], "structure": {"cell": {"a": 9.6, "b": 2.876, "c": 4.909, "beta": 100.36}, "sites": [["Pt", "2a", 0, 0, 0], ["Ag", "4i", 0.2524, 0, 0.7535], ["Au", "2d", 0, 0.5, 0.5]], "relaxed_in": "r²SCAN", "starting_structure": "a calculated one from the Alexandria database"}, "values": {"sites": {"Au": {"isomer_shift_mm_per_s": null, "quadrupole_splitting_mm_per_s": 1.44, "Vzz_1e21_V_per_m2": 12.6, "asymmetry": 0.69, "Vzz_axis": "at 89° to its shortest bond (to Pt)"}}}, "ground_state": {"method": "r²SCAN", "program": "dft", "energy_above_hull_meV_per_atom": 29, "magnetic_order": "none"}, "notes_on_the_results": {"notes": ["The parameters are for atoms at rest. Velocities are for the γ ray of 77.3 keV. The splitting has the sign of eQVzz, for the ground level's tabulated quadrupole moment Q of +547 mb (Stone, IAEA, INDC(NDS)-0833, 2021).", "At Au the isomer shift comes out as +0.43 mm/s.", "By Löwdin's projections in the DFT code, Au's d orbitals hold 9.73 electrons, and dxy + dx²−y² − (dxz + dyz)/2 − dz² is −0.04, with z along the axis of Vzz. These counts move charge from anions to cations, so they compare only between sites with like neighbours, and to about 0.03 electron. A positive imbalance makes Vzz more positive, but uneven p orbitals, which aren't counted, often outweigh it.", "The isomer shift is against a source in Pt, from the density at the nucleus by a straight line that is fitted to the measured shifts of 12 sites. It misses those by nearly a fifth of their range, so the shift isn't given as a value."]}, "run_times": {"this_property": ["r²SCAN single point with electric field gradients (4 atoms, 16,000 k-points): 49 s on 16 vCPUs (Intel Xeon).", "r²SCAN single point with electric field gradients on a coarser k-mesh as a check (4 atoms, 6,480 k-points): 72 s on 4 vCPUs (Intel Xeon).", "r²SCAN single point (4 atoms, 3,430 k-points): 17 s on 16 vCPUs (AMD EPYC).", "Together these used 22 vCPU-minutes."]}}